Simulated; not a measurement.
{"formula": "SrPo", "space_group": "Fm-3m", "property": "orbital make-up of the electronic states", "method": {"name": "r²SCAN+rVV10, with Löwdin's projections of the states", "program": "our DFT code", "known_error": "In our tests on 61 crystals, our DFT code and VASP agreed within 0.05 eV on a centre and 1 point on a share nine times in ten, but another choice of orbitals often changes a share by 10 to 60% of itself, and typically moves a centre by 0.1 eV, or by 0.3 for an early metal's d and 0.7 for a metal's p."}, "notes": ["Our DFT code projects the states on free atoms' orbitals, made orthogonal by Löwdin's method, and our own script averages over energy, so counts and shares are approximate.", "A shell's centre is the mean energy of the middle 80% of its filled states, over all its element's atoms, and its marks are the means around their 10% and 90% points. Its count includes its share of the bonds, so a formally empty shell has one too.", "Energies are from the valence-band top, and states are counted down to −17 eV. A shell may have gaps between its marks, so its centre is a mean and needn't be a level. Weight in a distant band can pull a mark far out, and the centre too.", "The shares of the highest filled and the lowest empty state are means over any states that are degenerate with them. Those within 0.3 eV can differ, since a flatter band nearby can outweigh that state.", "The rest of the states lies in shells that aren't named, such as most elements' outer s, or in no orbital, as between the atoms. Most metals' empty p shells aren't projected on, so their neighbours' counts and shares take in part of that weight.", "The empty d shell of Sr is projected on for the shares, and not for the counts.", "The d shell of Sr is wide enough to take in part of the neighbours' states, so its weight in the filled states can be too high.", "These states are calculated without spin–orbit coupling, which would split Po 6p.", "The remaining notes are on the crystal's structure and ground state.", "Rough estimates, from structures that learned potentials relaxed, put some other structures of this formula higher, and DFT didn't calculate them.", "Nearly all the compounds of Po from which the hull is built are copies of like elements' compounds, so a missing competing phase is likelier than usual.", "Without spin–orbit coupling, the gap in r²SCAN+rVV10 of a compound of Pb, Bi or Po can be far wider than the real one, as it is in PbTe and Bi₂Te₃.", "With spin–orbit coupling a gap in r²SCAN+rVV10 is usually too narrow, so it needn't be nearer the real one than the gap without."], "values": {"filled_shells": {"Po 6p": {"electrons_per_atom": 5.4, "centre_eV": -1.38, "lower_mark_eV": -2.4, "upper_mark_eV": -0.7}}, "shares_within_0.3_eV_of_the_valence_band_top_percent": {"Po 6p": 93, "Sr 4d": 6, "the rest": 1}, "shares_within_0.3_eV_of_the_conduction_band_bottom_percent": {"Sr 4d": 94, "Po 6p": 3, "the rest": 3}, "shares_of_the_highest_filled_state_percent": {"Po 6p": 99, "the rest": 1}, "shares_of_the_lowest_empty_state_percent": {"Sr 4d": 97, "the rest": 3}}, "structure": {"cell": {"a": 6.811}, "sites": [["Sr", "4a", 0, 0, 0], ["Po", "4b", 0.5, 0.5, 0.5]], "relaxed_in": "r²SCAN+rVV10", "starting_structure": "a measured one from the Crystallography Open Database"}, "ground_state": {"method": "r²SCAN+rVV10", "program": "our DFT code", "energy_above_hull_meV_per_atom": 0, "magnetic_order": "none"}, "run_times": {"this_property": ["Our DFT code, r²SCAN+rVV10 single point with density of states, 2 runs (2 atoms, 7×7×7 k-mesh, 14×14×14 k-mesh for the density of states): 7 to 8 s each on 4 vCPUs (AMD EPYC).", "Of these, the runs added for the analysis of the shells (methods run: r²SCAN+rVV10) used 28 vCPU-seconds.", "Of these, the runs added for the analysis of the band edges (methods run: r²SCAN+rVV10) used 32 vCPU-seconds.", "A calculation may also rest on runs that weren't added for it."]}}